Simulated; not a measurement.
{"formula": "PdRuF6", "space_group": "R-3", "property": "surface energy and band edges", "of": {"face": "(1 1 -2 0)", "termination": "F, with 2 F at 0.78 Å beneath it as cut"}, "method": {"name": "r²SCAN on a slab, with HSE06 for the band edges that are marked so", "program": "dft"}, "notes": ["The cut isn't flat, but goes round some atoms.", "The cut breaks 9.6 Pd–F (2.16 to 2.18 Å) bonds per nm², for the two new faces together.", "The slab is bare and stoichiometric. A learned potential (PET-OMat) chose its cut and starting positions, from which r²SCAN relaxed it, with its middle held.", "The remaining notes are on the crystal's structure and ground state.", "r²SCAN can choose the wrong magnetic order, or give one to a crystal that really has none."], "caution": "Some of these results are doubtful; see the notes after them.", "structure": {"cell": {"a": 5.048, "c": 14.259}, "sites": [["Pd", "3a", 0, 0, 0], ["Ru", "3b", 0, 0, 0.5], ["F", "18f", -0.0066, 0.3052, 0.579]], "relaxed_in": "r²SCAN", "starting_structure": "a calculated one, made by putting other elements into a structure from the Materials Project or the Crystallography Open Database and relaxing it with the learned potential PET-OMat", "slab": {"atoms": 64, "thickness_A": 20.1, "surface_cell": {"a": 5.59, "b": 7.52, "gamma": 82.5}}}, "values": {"surface_energy_J_per_m2": null, "ionisation_energy_eV": null, "electron_affinity_eV": null}, "ground_state": {"method": "r²SCAN", "program": "dft", "energy_above_hull_meV_per_atom": 0, "magnetic_order": "antiferromagnetic", "kind_of_order_is_decided_in_this_method": false}, "notes_on_the_results": {"notes": ["The slab, or the cell that it's set against, may not have kept the crystal's state of spins and orbitals, since the slab has under a quarter of that cell's gap. So its figures are unreliable, and none is given as a value.", "The remaining notes are on the crystal's structure and ground state.", "The magnetic order is undecided, since the states that were compared may fill their orbitals differently.", "In its magnetic order, a distortion strains the crystal by up to 0.4% and shifts atoms by up to 0.02 Å, which is averaged out in the structure that is given.", "Without a U, the gap in r²SCAN of a compound with moments on an open d shell can be several times too narrow.", "The ground state leaves out spin–orbit coupling, which is strong on Ru, and can change or remove the moments, and with them the order and any gap."], "on_the_method": {"known_error": "None applies, since it gives no value."}}, "run_times": {"this_property": ["The learned potential PET-OMat, first guess at the structure, which DFT may not use (16 atoms): 11 s on 4 vCPUs (Intel Xeon).", "The learned potential PET-OMat, screening and relaxations of candidate slabs, 3 runs (at most 96 atoms): from 61 s (1 face) to 9.3 min (14 faces) on 16 vCPUs (AMD EPYC), summing to 12 min.", "r²SCAN relaxation in a fixed cell, 7 runs (spin-polarised, cell with vacuum): from 64 s (32 atoms, 15 k-points, 6 steps) to 4.1 min (48 atoms, 56 k-points, 4 steps) on 16 vCPUs (AMD EPYC), summing to 15 min.", "r²SCAN single point, 11 runs (spin-polarised): from 14 s (16 atoms, 168 k-points) to 7.7 min (48 atoms, 110 k-points, cell with vacuum) on 16 vCPUs (AMD EPYC), summing to 22 min.", "r²SCAN single point (16 atoms, 990 k-points, spin-polarised): 59 s on 16 vCPUs (AMD EPYC).", "HSE06 single point with band energies (16 atoms, 32 k-points, bands at 1 k-point, spin-polarised): 33 s on 16 vCPUs (AMD EPYC).", "r²SCAN single point with band energies (16 atoms, 32 k-points, bands at 1 k-point, spin-polarised): 17 s on 4 vCPUs (AMD EPYC).", "r²SCAN single point with band energies, 3 runs (spin-polarised): from 12 s (16 atoms, 96 k-points, bands at 1 k-point) to 4.5 min (64 atoms, 24 k-points, bands at 29 k-points, cell with vacuum) on 16 vCPUs (AMD EPYC), summing to 8.4 min.", "HSE06 single point, 3 runs (spin-polarised, cell with vacuum): from 4.9 min (32 atoms, 16 k-points) to 6.5 min (32 atoms, 12 k-points) on 16 vCPUs (AMD EPYC), summing to 16 min.", "Together these used 20 vCPU-hours.", "These runs were for 3 cuts of its faces together."]}}